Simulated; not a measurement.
{"formula": "Ba3Sn2", "space_group": "P4_32_12", "property": "point defect", "of": {"defect": "Sn vacancy"}, "method": {"name": "HSE06 supercell at one k-point, with the atoms held where r²SCAN left them after a search in PBEsol, and corrected for its size", "program": "VASP 6.6.1, with our DFT code for the band gap and the permittivities, and pydefect 0.10.1 for the correction"}, "notes": ["Charges from +2 to −2 were calculated, in a supercell of 80 atoms whose images lie 13.4 Å apart. There, at one mean-value k-point, away from Γ, VASP relaxed eight defect structures with PBEsol, and then, with r²SCAN, the best at each charge that the defect held. A relaxation stops, often at its first step in the second functional, once it is predicted to gain under 4 meV more in the first or 8 meV in the second, and that gain is counted. One that runs out of steps may have up to 50 meV left. The size correction (after Kumagai and Oba) uses a static permittivity of 27 to 28 by axis."], "caution": "Some of these results are doubtful; see the notes after them.", "values": {"host_band_gap_eV": 0.75, "stable_charges": [2, 1, 0], "further_charges_may_be_stable": true, "transition_levels": [{"charges": "+2/+1", "above_valence_band_eV": null, "below_conduction_band_eV": null}, {"charges": "+1/0", "above_valence_band_eV": null, "below_conduction_band_eV": null}]}, "structure": {"cell": {"a": 6.68, "c": 18.021}, "sites": [["Ba", "4a", 0.1765, 0.1765, 0], ["Ba", "8b", 0.0834, 0.3411, 0.386], ["Sn", "8b", 0.0851, 0.1723, 0.7974]], "relaxed_in": "r²SCAN", "starting_structure": "a calculated one from the Materials Project"}, "ground_state": {"method": "r²SCAN", "program": "our DFT code", "energy_above_hull_meV_per_atom": 0, "magnetic_order": "none"}, "notes_on_the_results": {"notes": ["VASP then ran HSE06 on two of the defect's structures and on the perfect cell, with the atoms held. Those are the states that were stable in r²SCAN or might become so, and the hybrid hasn't tested any other charge. The valence-band top is the perfect cell's highest level, moved by r²SCAN's step from its k-point to the true top, and the gap of 0.8 eV is HSE06's by our DFT code. These values leave out spin–orbit coupling, which narrows the ground state's gap by 0.03 eV.", "A carrier is widely spread in the hybrid. In so small a cell its exchange with itself and the size correction then make its level too deep, so that isn't settled.", "As the Fermi level rises through the gap, the defect's charge goes from +2 to +1, then 0. (+2/+1) isn't settled, and came out 0.40 eV above the valence-band top and 0.35 eV below the conduction-band bottom. (+1/0) isn't settled: at a charge of 0, a further electron may well be held like the one before it, but this method can't show by how much. It isn't known whether the defect can turn negative.", "Counting from the valence-band top, the study from r²SCAN's energies, in the same gap, has (+2/+1) shallow, about 0.071 eV from the conduction-band bottom by a hydrogen-like model; (+1/0) shallow, about 0.018 eV from the conduction-band bottom by a hydrogen-like model.", "At a charge of +1, with one unpaired electron and 42% of the atoms' spin on four Ba and one Sn, its nearest Sn (at first 2.97 Å away) moves about 0.2 Å inwards, and its 2 nearest Ba (at first 3.55 Å away) move by under 0.05 Å on average. At a charge of +2, its nearest Sn (at first 2.97 Å away) moves about 0.3 Å inwards, and its 2 nearest Ba (at first 3.55 Å away) move by under 0.05 Å on average.", "At a charge of +1 a carrier has a wide orbital, which in so small a cell gains up to 0.04 eV too much by exchange with itself, so it may be bound that much less.", "The remaining notes are on the crystal's structure and ground state.", "At its size, the gap in r²SCAN is typically 20 to 40% too narrow, by our tests, and can be under half the real one."], "on_the_method": {"known_error": "This sort of defect wasn't checked systematically, but donors' levels deeper than 0.1 eV were 0.3 eV from measured ones on average, and anion vacancies' 0.5 eV."}}, "run_times": {"this_property": ["Our DFT code, r²SCAN single point (20 atoms, 16 k-points): 16 s on 4 vCPUs (Intel Xeon 6975P-C).", "Our DFT code, r²SCAN single point (20 atoms, 50 k-points): 36 s on 4 vCPUs (Intel Xeon 6975P-C).", "Our DFT code, HSE06 single point with band energies (20 atoms, 16 k-points, bands at 4 k-points): 4.9 min on 32 vCPUs (AMD EPYC).", "Our DFT code, r²SCAN single point with band energies (20 atoms, 36 k-points, bands at 4 k-points): 48 s on 4 vCPUs (Intel Xeon 6975P-C).", "Our DFT code, r²SCAN DFPT Γ-point phonons, permittivity and Born charges with their ground state (20 atoms, 50 k-points, further k-points of its own for the field's response): 5.9 min on 16 vCPUs (AMD EPYC).", "pydefect, finite-size charge corrections, 9 runs: 2 to 3 s each on 4 vCPUs, summing to 20 s.", "Its runs, timed or not, include those on the perfect crystal, and the semilocal search for the defect's structures."]}}